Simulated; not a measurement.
{"formula": "NbMoSe4", "space_group": "P-6m2", "property": "magnetic ground state among collinear orders", "method": {"name": "r²SCAN+rVV10", "program": "dft", "known_error": "On metals with no moment on V to Ni or in an f shell in our tests, it told rightly whether a magnet has a net moment or is an antiferromagnet in 4 of 7, gave moments to 7 of 18 that have no magnetic order, and made weak magnets' moments several times too large. Its competing phases and elements may have used any of our builds. Put on one zero, their energies agreed within 0.13 meV per atom in nine of ten, but about one magnetic run in fifty ended in another state."}, "notes": ["The moments are spins alone, and a site's is that within a sphere whose radius is about 0.4 of its atom's shortest bond.", "r²SCAN+rVV10 can give a metal moments that are too large, or that the real one lacks, and can choose the wrong order."], "caution": "Some of these results are doubtful; see the notes after them.", "structure": {"cell": {"a": 3.391, "c": 12.922}, "sites": [["Nb", "1a", 0, 0, 0], ["Mo", "1b", 0, 0, 0.5], ["Se", "2h", "1/3", "2/3", 0.131], ["Se", "2i", "2/3", "1/3", 0.3741]], "relaxed_in": "r²SCAN+rVV10", "starting_structure": "a calculated one from the Materials Project"}, "values": {"magnetic_order": "antiferromagnetic", "kind_of_order_is_decided_in_this_method": true, "net_moment_μB_per_formula_unit": 0.0, "site_moments_μB": {"Nb": [0.47, -0.47, 0.14, -0.14]}, "list_of_orders": [{"order": "the ground state's order (spins opposed in all of the Nb–Nb pairs at 5.88 Å and none at 12.94 Å)", "energy_meV_per_magnetic_atom": -13.2}, {"order": "spins opposed in none of the Nb–Nb pairs at 5.88 Å and all at 12.94 Å (0.5 μB on Nb)", "energy_meV_per_magnetic_atom": -0.2}, {"order": "parallel spins (0.5 μB on Nb)", "energy_meV_per_magnetic_atom": 0}, {"order": "no moments", "energy_meV_per_magnetic_atom": 72}]}, "ground_state": {"method": "r²SCAN+rVV10", "program": "dft", "energy_above_hull_meV_per_atom": 17}, "notes_on_the_results": {"notes": ["By their coarse meshes of k-points, the list's energies can be several meV off.", "Spins are parallel out to 3.39 Å, and opposed in all of the Nb–Nb pairs at 5.87 Å and in 2/3 at 6.78 Å. The spins form alternating (100) layers, 5.9 Å apart.", "This is the lowest state found from eight collinear starts. The list's distances and energies, per magnetic atom, are from rougher runs with fewer k-points, on the structure relaxed from parallel spins. With the two compared states relaxed and with the full k-points, this state lies 16.0 meV per magnetic atom below parallel spins. The atoms that count as magnetic here are half of the Nb.", "In its magnetic order, a distortion shifts atoms by up to 0.01 Å, which is averaged out in the structure that is given.", "The ground state's bands, in r²SCAN+rVV10, touch or overlap only slightly, and that functional can close a real gap."]}}